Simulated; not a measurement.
{"formula": "Ba11GaSb9", "space_group": "Iba2", "property": "relaxed structure and formation energy", "method": {"name": "r²SCAN+rVV10", "program": "dft"}, "notes": ["The values with spin–orbit coupling rest on a further run, with no atom moved. All the others leave it out.", "The hull is built from a list of measured and predicted phases of these elements, in the same method. Most of those were relaxed by a learned potential and then loosely by DFT, which in a few left the potential's cell as it was.", "A label such as Ba1 counts that element's sites, in the structure's order.", "The formation energy is relative to bcc Ba, α-Ga and rhombohedral Sb.", "Our list of phases has no other structure of this formula, so none was compared.", "Without spin–orbit coupling, a narrow gap in r²SCAN+rVV10 of a compound of Sb, Te, Hg or Tl can be too wide as well as too narrow."], "structure": {"cell": {"a": 13.005, "b": 13.614, "c": 18.451}, "sites": [["Ba", "4a", 0, 0, 0], ["Ba", "8c", 0.0717, 0.2753, 0.0272], ["Ba", "8c", 0.0955, 0.2688, 0.3411], ["Ba", "8c", 0.1531, 0.168, 0.6841], ["Ba", "8c", 0.1858, 0.4389, 0.8169], ["Ba", "8c", 0.1845, 0.4463, 0.5586], ["Ga", "4a", 0, 0, 0.2879], ["Sb", "4b", 0, 0.5, 0.4348], ["Sb", "8c", 0.0327, 0.4001, 0.1882], ["Sb", "8c", 0.1193, 0.1062, 0.1853], ["Sb", "8c", 0.1357, 0.1292, 0.8682], ["Sb", "8c", 0.1808, 0.1796, 0.5019]], "relaxed_in": "r²SCAN+rVV10", "before_relaxation": {"source": "a guess, made by putting other elements into a known structure and scaling its cell", "space_group": "Iba2", "cell": {"a": 13.022, "b": 13.76, "c": 18.442}, "sites": [["Ba", "4a", 0, 0, 0], ["Ba", "8c", 0.0729, 0.2766, 0.0199], ["Ba", "8c", 0.0915, 0.2729, 0.338], ["Ba", "8c", 0.1576, 0.1723, 0.6797], ["Ba", "8c", 0.1826, 0.4433, 0.8069], ["Ba", "8c", 0.1829, 0.4473, 0.5512], ["Ga", "4a", 0, 0, 0.2836], ["Sb", "4b", 0, 0.5, 0.4279], ["Sb", "8c", 0.0353, 0.3908, 0.1816], ["Sb", "8c", 0.1309, 0.1137, 0.1768], ["Sb", "8c", 0.1434, 0.136, 0.8666], ["Sb", "8c", 0.1763, 0.179, 0.4977]]}}, "values": {"formation_energy_eV_per_atom": -1.253, "energy_above_hull_meV_per_atom": 7, "cohesive_energy_eV_per_atom": 3.76, "band_gap_eV": 0.95, "gap_is_direct": false, "least_direct_gap_eV": 1.09, "density_g_per_cm3": 5.44, "volume_Å3_per_atom": 38.89, "magnetic_order": "none", "formation_energy_with_spin_orbit_eV_per_atom": -1.255, "band_gap_with_spin_orbit_eV": 0.87, "least_direct_gap_with_spin_orbit_eV": 1.01, "dimensions_of_bonding": 3, "is_polar": true, "nearest_neighbours_Å": {"Ga–Sb": 2.84, "Sb–Sb": 2.85, "Ba–Sb": 3.31}, "neighbours": {"Ba1": "6 Sb (2 at 3.39, 2 at 3.48 and 2 at 4.02 Å), 4 Ba (2 at 3.90 and 2 at 4.31 Å) and 1 Ga at 3.91 Å", "Ba2": "6 Sb at 3.31 to 3.77 Å and 4 Ba at 3.90 to 4.11 Å", "Ba3": "6 Sb at 3.39 to 3.80 Å, 1 Ga at 3.99 Å and 3 Ba (1 at 4.04, 1 at 4.07 and 1 at 4.17 Å)", "Ba4": "7 Sb at 3.38 to 4.27 Å and 1 Ga at 3.59 Å", "Ba5": "6 Sb at 3.36 to 4.16 Å and 2 Ba at 4.04 and 4.17 Å [1 more Sb at 4.37 Å]", "Ba6": "7 Sb (6 at 3.39 to 3.78 and 1 at 4.34 Å) and 6 Ba at 4.10 to 4.46 Å", "Ga": "4 Sb (2 at 2.84 and 2 at 2.90 Å) and 5 Ba (2 at 3.59, 1 at 3.91 and 2 at 3.99 Å)", "Sb1": "8 Ba at 3.36 to 3.80 Å", "Sb2": "1 Sb at 2.85 Å and 8 Ba at 3.44 to 4.19 Å [1 more Sb at 4.16 Å]", "Sb3": "1 Ga at 2.84 Å, 8 Ba at 3.53 to 4.27 Å and 2 Sb at 4.16 and 4.24 Å", "Sb4": "1 Ga at 2.90 Å, 8 Ba (6 at 3.45 to 3.80 and 2 at 4.34 to 4.37 Å) and 1 Sb at 4.31 Å", "Sb5": "8 Ba at 3.31 to 4.16 Å"}, "lowest_mixture_of_other_formulas": [{"formula": "Ba5Sb4", "space_group": "Cmce", "share_of_atoms": 0.804, "formation_energy_eV_per_atom": -1.316, "structure_is_from": "the Materials Project"}, {"formula": "Ba3GaSb3", "space_group": "Pnma", "share_of_atoms": 0.167, "formation_energy_eV_per_atom": -1.123, "structure_is_from": "the Materials Project"}, {"formula": "BaGa4", "space_group": "I4/mmm", "share_of_atoms": 0.03, "formation_energy_eV_per_atom": -0.527, "structure_is_from": "the Materials Project"}], "energy_above_that_mixture_meV_per_atom": 7}, "notes_on_the_results": {"notes": ["DFT reaches this structure both by itself and after a learned potential has taken the relaxation's first steps. No distortion of lower symmetry was looked for, except any that an order of spins or orbitals brings, so the crystal may be unstable against one.", "No moments survive from a start with parallel spins.", "The band gap is indirect, from Γ to the zone-boundary point k = (0.5, 0.5, 0). The least direct gap lies at Γ. Here k is in the reciprocal axes of the conventional cell."], "on_the_method": {"known_error": "On compounds with a large volume per atom in our tests, it missed measured formation enthalpies by 0.06 eV per atom and volumes by 1.7% on average. Its competing phases and elements may have used any of our builds. Put on one zero, their energies agreed within 0.13 meV per atom in nine of ten, but about one magnetic run in fifty ended in another state."}}, "run_times": {"relaxation_and_ground_state": ["The learned potential PET-MAD, first guess at the structure, which DFT may not use (42 atoms): 19 s on 4 vCPUs (Intel Xeon).", "r²SCAN+rVV10 single point, 3 runs (42 atoms): from 27 s (2×2×2 k-mesh) to 57 s (8 k-points, spin-polarised) on 16 vCPUs (Intel Xeon), summing to 2.1 min.", "r²SCAN+rVV10 relaxation, 3 runs (42 atoms): from 36 s (8 k-points, 6 steps) to 1.8 min (16 k-points, 6 steps) on 16 vCPUs (Intel Xeon), summing to 3.3 min.", "r²SCAN+rVV10 single point with band energies, 2 runs (42 atoms, 16 k-points): 83 s (bands at 17 k-points) and 3.3 min (bands at 38 k-points) on 16 vCPUs (Intel Xeon).", "r²SCAN+rVV10+SOC single point with band energies (42 atoms, 2×2×2 k-mesh, bands at 9 k-points): 5.0 min on 16 vCPUs (Intel Xeon).", "Together these used 4.0 vCPU-hours."]}}